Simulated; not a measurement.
{"formula": "Ra2AmIrO6", "space_group": "Fm-3m", "property": "optical response and colour of a metal", "method": {"name": "r²SCAN", "program": "dft", "known_error": "In our tests on 21 metals, its reflectance near 633 nm missed the measured one by 4 percentage points in the median, but by 19 to 28 in copper, TiN and AuAl₂, and in an earlier test by 38 in VN."}, "notes": ["The spectrum is that of independent particles, without local fields or spin–orbit coupling. The free electrons' damping isn't calculated, but taken as 0.1 eV. The transitions between bands are smeared by 0.1 eV, and their lifetimes, which would smooth peaks and dips, are left out.", "A reflectance is a flat surface's at normal incidence, and the colour is that of its mirror reflection in daylight. They and ε are means over polarisations. The film is free-standing and has that mean ε, and the sunlight is AM1.5G. The sphere is far smaller than the wavelength, and a value for a range is a mean over photon energy. The dip is the lowest clear local minimum from 390 to 750 nm, and its place is only rough.", "These are the figures of the magnetic order that is given, and can change much with that order. The plasma energy and colour can be far off if the moments are false. Correlation, which makes the electrons of a narrow f band heavier, is left out, so the real plasma energies are probably lower. r²SCAN misplaces the f levels of Am, so the transitions from or to them are unreliable.", "The remaining notes are on the crystal's structure and ground state.", "Nearly all the compounds of Am and Ra from which the hull is built are copies of like elements' compounds, so a missing competing phase is likelier than usual.", "A partly filled 5f shell has several states in r²SCAN, and a calculation can end in one that is up to 0.1 eV per atom above the lowest, with another gap and another ranking of the magnetic orders. In our tests against measurement, r²SCAN bound trivalent americium too weakly, by about 0.8 eV for each Am atom, and tetravalent by 0.4. So it can make americium divalent where it really isn't.", "The ground state's moments on americium are the spins alone, without the orbital moments that spin–orbit coupling brings. In trivalent americium, the usual kind, the orbital moment cancels the spin, so americium may really have no moment.", "r²SCAN puts the filled 5f levels of americium too high and the empty ones too low, which can close a gap, and then makes its magnetic order unreliable.", "Without a U, r²SCAN can turn an insulating oxide or halide with moments into a metal.", "The magnetic orders were compared without spin–orbit coupling, which is strong on Ir, and can change which is lowest.", "r²SCAN can give a metal moments that are too large, or that the real one lacks, and can choose the wrong order."], "caution": "Some of these results are doubtful; see the notes after them.", "structure": {"cell": {"a": 8.501}, "sites": [["Ra", "8c", 0.25, 0.25, 0.25], ["Am", "4a", 0, 0, 0], ["Ir", "4b", 0.5, 0.5, 0.5], ["O", "24e", 0.2651, 0, 0]], "relaxed_in": "r²SCAN", "starting_structure": "a guess, made by putting other elements into another crystal's structure, with its cell estimated from like compounds, by learned potentials and a fit to DFT's volumes"}, "values": {"unscreened_plasma_energy_of_free_electrons_eV": null, "lowest_plasmon_eV": null, "interband_onset_eV": null, "reflectance_percent": {"450 nm": 14, "550 nm": 8, "633 nm": 1, "650 nm": 0}, "permittivity_at_633_nm": {"ε1": 1.6, "ε2": 0.07}, "dip_in_reflectance": {"wavelength_nm": 660, "reflectance_percent": 0}, "interband_ε2": {"0.5 eV": 51, "0.75 eV": 35, "1 eV": 12, "1.25 eV": 3.9, "1.5 eV": 0.94, "2 eV": 0.1, "3 eV": 1.9, "5 eV": 1.0}, "colour_CIELAB": {"L*": 32, "a*": -9, "b*": -19, "C*": 21}, "sunlight_absorbed_by_an_opaque_piece_percent": 55, "daylight_through_a_10_nm_film_percent": 94, "absorption_of_a_small_sphere_in_water_um2_per_um3": {"400 to 700 nm": 3.9, "700 to 1350 nm": 32}, "mean_interband_ε2_from_800_to_2500_nm": 18}, "ground_state": {"method": "r²SCAN", "program": "dft", "energy_above_hull_meV_per_atom": 3, "magnetic_order": "ferrimagnetic"}, "notes_on_the_results": {"notes": ["In this method it is a semimetal, whose few free carriers depend on how the Fermi level is smeared. Their plasma energy comes out about 1.2 eV, which is too rough to count as a value, and the plasmon gets none either.", "Up to 8 eV, the mean ε₂ of the transitions between bands has local peaks of 2.2 at 3.2 eV and 5.8 at 7.3 eV. It is already over 1 at 0.3 eV, the lowest energy that is looked at, so no onset is given. But it falls under 1 higher up. Counting only energies below 5 eV, it stays there longest from 1.50 eV, and that stretch ends at 2.63 eV.", "Between 0.5 and 5 eV, a small sphere of it in water absorbs with its most prominent peak at 1.52 eV, where its cross-section for each volume is 204 μm² per μm³ and ε is −3.4 + 0.78i. The sphere's plasmon needs ε₁ near −3.5 and a small ε₂."]}, "run_times": {"this_property": ["r²SCAN single point with independent-particle optics (10 atoms, 8×8×8 k-mesh, 74 empty bands, k·p interpolation between the k-points, spin-polarised): 47 min on 4 vCPUs (Intel Xeon)."]}}